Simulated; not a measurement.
{"formula": "RaCuFeCmO5", "space_group": "P4mm", "property": "magnetic ground state among collinear orders", "method": {"name": "r²SCAN+U (U = 2.5 eV on Fe)", "program": "dft", "known_error": "On oxides and halides with a U in our tests, it told rightly whether a magnet has a net moment or is an antiferromagnet in 158 of 184, missed measured ordered moments by 0.3 μB on average, and gave an order to 10 of 11 that really have none."}, "notes": ["The moments are spins alone, and a site's is that within a sphere whose radius is about 0.4 of its atom's shortest bond.", "A label such as O1 counts that element's sites, in the structure's order.", "The values with spin–orbit coupling rest on a further run, with no atom moved and the spins started along c. All the others leave it out.", "Nearly all the compounds of Cm and Ra from which the hull is built are copies of like elements' compounds, so a missing competing phase is likelier than usual.", "With spin–orbit coupling a gap in r²SCAN+U is usually too narrow, so it needn't be nearer the real one than the gap without."], "caution": "Some of these results are doubtful; see the notes after them.", "structure": {"cell": {"a": 3.927, "c": 7.951}, "sites": [["Ra", "1a", 0, 0, 0], ["Cu", "1b", 0.5, 0.5, 0.2637], ["Fe", "1b", 0.5, 0.5, 0.72], ["Cm", "1a", 0, 0, 0.4749], ["O", "1b", 0.5, 0.5, 0.952], ["O", "2c", 0.5, 0, 0.2844], ["O", "2c", 0.5, 0, 0.6585]], "relaxed_in": "r²SCAN+U (U = 2.5 eV on Fe)", "starting_structure": "a guess, made by putting other elements into another crystal's structure, with its cell estimated from like compounds, by learned potentials and a fit to DFT's volumes"}, "values": {"magnetic_order": "antiferromagnetic", "kind_of_order_is_decided_in_this_method": true, "net_moment_μB_per_formula_unit": 0.0, "site_moments_μB": {"Cu": [0.5, -0.5], "Fe": [3.7, -3.7], "Cm": [6.47, -6.47], "O1": [0.22, -0.22]}, "with_spin_orbit": {"sizes_of_spin_moments_μB": {"Cu": 0.48, "Fe": 3.69, "Cm": 6.28, "O": {"from": 0.0, "to": 0.22}}}, "without_it_on_the_same_k_points": {"sizes_of_spin_moments_μB": {"Cu": 0.5, "Fe": 3.7, "Cm": 6.47, "O": {"from": 0.0, "to": 0.22}}}, "list_of_orders": [{"order": "the ground state's order (spins opposed in half of the Cm–Fe pairs at 3.40 Å, all of the Fe–Fe pairs at 3.93 Å and half of the Cm–Fe pairs at 6.65 Å)", "energy_meV_per_magnetic_atom": -125}, {"order": "spins opposed in half of the Cm–Fe pairs at 3.40 Å, half of the Fe–Fe pairs at 3.93 Å and half of the Cm–Fe pairs at 6.65 Å (no moment on Cu)", "energy_meV_per_magnetic_atom": -62}, {"order": "spins opposed in half of the Cm–Fe pairs at 3.40 Å, half of the Fe–Fe pairs at 3.93 Å and half of the Cm–Fe pairs at 6.65 Å (0.1 μB on Cu)", "energy_meV_per_magnetic_atom": -61}, {"order": "Cm opposed to Fe (spins opposed in all of the Cm–Fe pairs at 3.40 Å, none of the Fe–Fe pairs at 3.93 Å and all of the Cm–Fe pairs at 6.65 Å) (no moment on Cu)", "energy_meV_per_magnetic_atom": -33}, {"order": "parallel spins (0.1 μB on Cu)", "energy_meV_per_magnetic_atom": 0}]}, "ground_state": {"method": "r²SCAN+U", "program": "dft", "energy_above_hull_meV_per_atom": 0}, "notes_on_the_results": {"notes": ["By their coarse meshes of k-points, the list's energies can be several meV off.", "Spins are opposed in half of the Cm–Fe pairs at 3.39 Å and in all of the Cm–Cm pairs at 3.93 Å. The pairs that O bridges at over 140° are Cu–O–Cu at 3.93 Å (170°), all opposed; Fe–O–Fe at 3.93 Å (152°), all opposed; and Cu–O–Fe at 4.32 Å (180°), all parallel.", "This is the lowest state found from 16 collinear starts. The list's distances and energies, per Fe or Cm atom, are from rougher runs with fewer k-points, on the structure relaxed from parallel spins. With the two compared states relaxed and with the full k-points, this state lies 128 meV per Fe or Cm atom below parallel spins. The list leaves out further states, from −32 up.", "The electrons with a U may settle in several states, and this is the lowest that a search found in this cell.", "The crystal has moments on Cu, which has no U, and in our tests on such compounds so narrow a gap in r²SCAN+U was typically a seventh of HSE06's."]}}